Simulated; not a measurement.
{"formula": "Ga3PSe3", "space_group": "Pmn2_1", "property": "refractive index and optical absorption", "method": {"name": "r²SCAN by independent particles, moved to HSE06's gap, without excitons, local fields, phonons or spin–orbit coupling", "program": "dft", "known_error": "In our tests on 54 crystals with direct gaps over 1.2 eV, it missed the refractive index measured below the gap by 3% on average, while Abbe numbers were about a quarter too high, and absorption near the edge was often only half the measured."}, "notes": ["The onsets share the error of HSE06's gap. In our tests on 150 semiconductors to which it gave 1 to 4 eV, HSE06 missed the measured gap by 0.3 eV on average, and was up to about 1 eV too narrow in ionic ones.", "The remaining notes are on the crystal's structure and ground state.", "The gap in r²SCAN is typically 20 to 30% too narrow, by our tests."], "caution": "Some of these results are doubtful; see the notes after them.", "values": {"refractive_index_at_long_wavelengths": 2.7, "electronic_permittivity": 7.3, "refractive_index_at_589_nm": 2.96, "refractive_index_at_589_nm_by_polarisation": {"along a": 2.94, "along b": 2.95, "along c": 2.98}, "birefringence_at_long_wavelengths": 0.057, "birefringence_at_589_nm": 0.038, "abbe_number": null, "onset_of_direct_absorption_at_1_per_μm_eV": 2.11, "onset_above_band_gap_eV": 0.45, "onset_of_direct_absorption_at_10_per_μm_eV": 3.33, "direct_absorption_at_589_nm_per_μm": 0.97, "efficiency_of_an_ideal_solar_cell_0.5_μm_thick_by_direct_absorption_percent": 17.6}, "structure": {"cell": {"a": 3.86, "b": 15.504, "c": 5.553}, "sites": [["Ga", "2a", 0, 0.0587, 0], ["Ga", "2a", 0, 0.5683, 0.0077], ["Ga", "2a", 0, 0.8108, 0.0114], ["P", "2a", 0, 0.9368, 0.2537], ["Se", "2a", 0, 0.1916, 0.2349], ["Se", "2a", 0, 0.4329, 0.2329], ["Se", "2a", 0, 0.6889, 0.2604]], "relaxed_in": "r²SCAN", "starting_structure": "a calculated one, made by putting other elements into a structure from the Materials Project or the Crystallography Open Database and relaxing it with the learned potential PET-OMat"}, "ground_state": {"method": "r²SCAN", "program": "dft", "energy_above_hull_meV_per_atom": 6, "magnetic_order": "none"}, "notes_on_the_results": {"notes": ["Every transition is moved up by 0.50 eV, which makes the least direct gap 1.66 eV, as in HSE06. That is also its band gap.", "The transition across r²SCAN's least direct gap, at Γ, is forbidden or nearly so: its Kane energy 2|p|²/m is under 0.01 eV. The first transition at that point whose mean Kane energy is 1 eV or more lies 0.94 eV higher.", "Direct absorption that is under 1 per μm, but can still matter in a thick piece, begins at the least direct gap of 1.66 eV.", "Some polarisation reaches 1 per μm at 1.79 eV, and at 2.63 eV all of them do, a spread of 0.84 eV. By axis, it is first reached at 1.79 eV along a, 2.63 eV along b and 2.56 eV along c.", "Up to 9 eV, the mean ε₂, smoothed, has a peak of 14 at 5.9 eV.", "Light of 589 nm lies above the direct gap, so the index there is the real part of a complex one, which we haven't tested and which can change fast with the wavelength. The mean index rises by 0.1787 from 656 to 486 nm, for an Abbe number of 11.0, which doesn't count, since the crystal absorbs at or near those wavelengths.", "Sunlight (AM1.5G) offers 23.8 mA/cm² above the band gap of 1.66 eV, of which a film 500 nm thick on a mirror, with no reflection at its front, absorbs 14.2. With only the radiative loss of a perfect absorber with that gap, a film's efficiency would be 17.6%."]}, "run_times": {"this_property": ["HSE06 single point with band energies (14 atoms, 64 k-points, bands at 3 k-points): 64 s on 16 vCPUs (AMD EPYC).", "r²SCAN single point with independent-particle optics, 2 runs (14 atoms, 48 k-points): 33 s (1 k-point for the optics, 21 empty bands) and 13 min (62 empty bands) on 4 vCPUs (AMD EPYC).", "Together these used 71 vCPU-minutes."]}}